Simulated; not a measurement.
{"formula": "K2Li4SbAs", "space_group": "Pmm2", "property": "band gap", "method": {"name": "HSE06, without phonons or spin–orbit coupling, but for the values that name the coupling", "program": "dft", "known_error": "In our tests on 150 semiconductors to which it gave 1 to 4 eV, HSE06 missed the measured gap by 0.3 eV on average, and was up to about 1 eV too narrow in ionic ones."}, "notes": ["The change that spin–orbit coupling makes to the gap is from HSE06 made self-consistent with it."], "values": {"band_gap_eV": 1.3, "gap_type": "direct", "valence_top_at": "Γ", "conduction_bottom_at": "Γ", "least_direct_gap_eV": 1.3, "band_gap_with_spin_orbit_eV": 1.26, "least_direct_gap_with_spin_orbit_eV": 1.26}, "structure": {"cell": {"a": 4.606, "b": 6.882, "c": 6.422}, "sites": [["K", "1a", 0, 0, 0], ["K", "1d", 0.5, 0.5, 0.2056], ["Li", "2g", 0, 0.1866, 0.4901], ["Li", "2h", 0.5, 0.2915, 0.6853], ["Sb", "1b", 0, 0.5, 0.7661], ["As", "1c", 0.5, 0, 0.4295]], "relaxed_in": "r²SCAN", "starting_structure": "a calculated one from the Open Quantum Materials Database"}, "ground_state": {"method": "r²SCAN", "program": "dft", "energy_above_hull_meV_per_atom": 24, "band_gap_eV": 1.16, "band_gap_with_spin_orbit_eV": 1.14, "magnetic_order": "none"}, "run_times": {"this_property": ["HSE06 single point with band energies (8 atoms, 72 k-points, bands at 2 k-points): 19 s on 16 vCPUs (Intel Xeon).", "HSE06 single point (8 atoms, 24 k-points): 11 s on 16 vCPUs (Intel Xeon).", "HSE06+SOC single point (8 atoms, 24 k-points): 29 s on 16 vCPUs (Intel Xeon).", "Together these used 16 vCPU-minutes."]}}